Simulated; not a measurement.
{"formula": "ZrCr2CP", "space_group": "Cmcm", "property": "relaxed structure and formation energy", "method": {"name": "r²SCAN", "program": "dft", "known_error": "On magnetic metals in our tests, it missed measured formation enthalpies by 0.08 eV per atom and volumes by 2% on average. Its competing phases and elements may have used any of our builds. Put on one zero, their energies agreed within 0.13 meV per atom in nine of ten, but about one magnetic run in fifty ended in another state."}, "notes": ["A learned potential took the relaxation's first steps, and DFT finished it. No distortion of lower symmetry was looked for, except any that an order of spins or orbitals brings, so the crystal may be unstable against one.", "The hull is built from a list of measured and predicted phases of these elements, in the same method. Most of those were relaxed by a learned potential and then loosely by DFT, which in a few left the potential's cell as it was.", "In our tests the cohesive energies of 22 transition metals missed by 0.4 eV per atom on average, and a compound carries its elements' errors in proportion.", "The states at the Fermi level are averaged over about 0.1 eV.", "Our list of phases has no other structure of this formula, so none was compared.", "r²SCAN puts the magnetic metals Cr, Fe and Co too low in energy beside many of their compounds, so one that has been made can seem unstable, most of all where that element is among its competing phases. In our tests, the formation energies of CoSb, Co₂P, Zr₂Co, HfCo₂, FeGe, FeSi and Cr₃Si lay about 0.1 to 0.2 eV per atom above measured ones, but those of Pt's alloys with Cr or Fe (CrPt₃, FePt, FePt₃ and Fe₃Pt) lay about as far below.", "r²SCAN can give a metal moments that are too large, or that the real one lacks, and can choose the wrong order."], "caution": "Some of these results are doubtful; see the notes after them.", "values": {"formation_energy_eV_per_atom": -0.601, "energy_above_hull_meV_per_atom": 43, "cohesive_energy_eV_per_atom": 5.33, "band_gap_eV": 0.0, "states_at_fermi_level_per_eV_per_atom": 0.41, "unenhanced_sommerfeld_coefficient_mJ_per_K2_per_mol_of_atoms": 0.96, "density_g_per_cm3": 6.25, "volume_Å3_per_atom": 12.65, "magnetic_order": "ferrimagnetic", "kind_of_order_is_decided_in_this_method": true, "net_moment_μB_per_formula_unit": 0.71, "dimensions_of_bonding": 3, "is_polar": false, "nearest_neighbours_Å": {"Cr–C": 1.86, "Cr–P": 2.29, "Zr–C": 2.49}, "neighbours": {"Zr": "4 C at 2.49 Å, 3 P (2 at 2.92 and 1 at 2.93 Å), 10 Cr (4 at 3.10, 4 at 3.11 and 2 at 3.30 Å) and 4 Zr (2 at 3.51 and 2 at 3.52 Å)", "Cr": "1 C at 1.86 Å, 3 P (2 at 2.29 and 1 at 2.32 Å), 3 Cr (2 at 2.54 and 1 at 2.59 Å) and 5 Zr (2 at 3.10, 2 at 3.11 and 1 at 3.30 Å) [CrCP₃ tetrahedron, angles 100 to 115°]", "C": "2 Cr at 1.86 Å (180° apart) and 4 Zr at 2.49 Å", "P": "6 Cr (4 at 2.29 and 2 at 2.32 Å) and 3 Zr (2 at 2.92 and 1 at 2.93 Å)"}, "lowest_mixture_of_other_formulas": [{"formula": "Cr2P", "space_group": "P-62m", "share_of_atoms": 0.6, "formation_energy_eV_per_atom": -0.406, "structure_is_from": "the Materials Project"}, {"formula": "ZrC", "space_group": "Fm-3m", "share_of_atoms": 0.4, "formation_energy_eV_per_atom": -1.003, "structure_is_from": "the Materials Project"}], "energy_above_that_mixture_meV_per_atom": 43}, "structure": {"cell": {"a": 3.513, "b": 10.516, "c": 6.847}, "sites": [["Zr", "4c", 0, 0.4612, 0.25], ["Cr", "8f", 0, 0.1724, 0.0609], ["C", "4a", 0, 0, 0], ["P", "4c", 0, 0.7398, 0.25]], "relaxed_in": "r²SCAN", "before_relaxation": {"source": "a calculated one from the Alexandria database", "space_group": "Cmcm", "cell": {"a": 3.562, "b": 10.369, "c": 6.841}, "sites": [["Zr", "4c", 0, 0.4613, 0.25], ["Cr", "8f", 0, 0.1754, 0.0604], ["C", "4a", 0, 0, 0], ["P", "4c", 0, 0.7388, 0.25]]}}, "notes_on_the_results": {"notes": ["Through its 4 C and 3 P, Zr shares faces with 2 Zr, edges with 2 Zr and 10 Cr, and corners with 8 Zr and 6 Cr. Through its 1 C and 3 P, Cr shares edges with 5 Zr and 3 Cr, and corners with 3 Zr and 10 Cr (Cr–P/C–Cr 100 to 180°).", "The formation energy is relative to ω-Zr (lower in r²SCAN than its usual form), antiferromagnetic bcc Cr, graphite and black P (measured enthalpies usually start from red P or else from white P, which lies higher).", "In its magnetic order, a distortion strains the crystal by up to 0.2% and shifts atoms by up to 0.05 Å, which is averaged out in the structure that is given."]}, "run_times": {"relaxation_and_ground_state": ["The learned potential PET-OMat, first guess at the structure, which DFT may not use (10 atoms): 9 s on 4 vCPUs (Intel Xeon).", "r²SCAN single point, 9 runs (10 atoms): from 7 s (400 k-points, light settings) to 35 s (400 k-points, spin-polarised, light settings) on 4 vCPUs (AMD EPYC), summing to 3.5 min.", "r²SCAN single point, 22 runs (spin-polarised): from 9 s (10 atoms, 400 k-points, light settings) to 35 s (10 atoms, 800 k-points) on 16 vCPUs (AMD EPYC), summing to 6.8 min.", "r²SCAN relaxation, 8 runs (spin-polarised): from 19 s (10 atoms, 288 k-points, 6 steps) to 32 s (20 atoms, 144 k-points, 8 steps) on 16 vCPUs (AMD EPYC), summing to 3.4 min.", "r²SCAN single point with band energies (10 atoms, 800 k-points, bands at 451 k-points, spin-polarised): 48 s on 16 vCPUs (AMD EPYC).", "Together these used 3.2 vCPU-hours."]}}